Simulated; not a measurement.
{"formula": "Ba2Ni2Ga3", "space_group": "C2/m", "property": "electric field gradients and quadrupole couplings", "method": {"name": "r²SCAN", "program": "our DFT code", "known_error": "In our tests on 74 crystals, 83 quadrupole couplings of various elements lay typically 10% from the measured ones, and within 25% four times in five, though small ones can be far off."}, "notes": ["The gradients are for atoms at rest. Vzz is the tensor's principal value of largest size. A coupling is the size of eQVzz/h, for the isotope's tabulated quadrupole moment Q (Stone, IAEA, INDC(NDS)-0833, 2021). A site's number counts its element's sites in the structure's order.", "The gradient at Ni is less sure than the known error says. In our repeats of gradients over 0.3 × 10²¹ V/m² that passed our other checks, our DFT code's and VASP's sizes differed by over a quarter at 17 of 48 sites of Ni and 12 of 44 of Ir, against 4% of all others."], "caution": "Some of these results are doubtful; see the notes after them.", "values": {"sites": {"Ba": {"Vzz_1e21_V_per_m2": -23.6, "asymmetry": 0.5, "isotope": "137Ba", "quadrupole_coupling_size_MHz": 135, "highest_NQR_line_MHz": 70.2}, "Ni": {"Vzz_1e21_V_per_m2": 2.59, "asymmetry": 0.93, "isotope": "61Ni", "quadrupole_coupling_size_MHz": 10.1, "highest_NQR_line_MHz": 5.75}, "Ga1": {"Vzz_1e21_V_per_m2": -10.9, "asymmetry": 0.84, "Vzz_axis": "along b", "isotope": "69Ga", "quadrupole_coupling_size_MHz": 45.2, "highest_NQR_line_MHz": 25.1}, "Ga2": {"Vzz_1e21_V_per_m2": 4.46, "asymmetry": 0.26, "Vzz_axis": "at 72° to its shortest bond (to Ni)", "isotope": "69Ga", "quadrupole_coupling_size_MHz": 18.4, "highest_NQR_line_MHz": 9.32}}}, "structure": {"cell": {"a": 11.832, "b": 4.044, "c": 7.751, "beta": 124.85}, "sites": [["Ba", "4i", 0.3654, 0, 0.2412], ["Ni", "4i", 0.3854, 0, 0.8003], ["Ga", "2a", 0, 0, 0], ["Ga", "4i", 0.1635, 0, 0.4342]], "relaxed_in": "r²SCAN", "starting_structure": "a calculated one from the Alexandria database"}, "ground_state": {"method": "r²SCAN", "program": "our DFT code", "energy_above_hull_meV_per_atom": 68, "magnetic_order": "none"}, "notes_on_the_results": {"notes": ["By Löwdin's projections, Ga1's p orbital along the axis of Vzz holds 0.97 electrons, and the two across it 0.74 each on average; Ga2's p orbital along the axis of Vzz holds 0.72 electrons, and the two across it 0.78 each on average. These counts move charge from anions to cations, so they compare only between sites with like neighbours, and to about 0.03 electron. In our tests such counts followed large changes of a gradient, but not always those of about 10%.", "At Ba and Ni, a coarser mesh of k-points may change the gradient by up to a quarter, or by 0.04 × 10²¹ V/m² where it is small.", "Where the asymmetry is near 1, Vzz's sign and axis say little."]}, "run_times": {"this_property": ["Our DFT code, r²SCAN single point with electric field gradients, 2 runs (7 atoms): 18 s (1,176 k-points) and 33 s (2,673 k-points) on 16 vCPUs (AMD EPYC).", "Our DFT code, r²SCAN single point (7 atoms, 640 k-points): 15 s on 16 vCPUs (AMD EPYC).", "Together these used 18 vCPU-minutes."]}}